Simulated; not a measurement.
{"material": "amorphous SiO₂/largely crystalline HfO₂ with an oxide layer of 50% Ta and 50% Y, at 3.6×10¹⁴ cations/cm²", "family": "thinner and thicker dipole layers between amorphous silica and largely crystalline hafnia", "design": {"dopant": "Y", "codopant": "Ta", "share": 50, "cations": 4}, "added_cations_1e14_per_cm2": {"Ta": 1.81, "Y": 1.81}, "method": "Learned potentials made this structure. NEP89 quenched the two films, and PET-MAD relaxed them, and then, with every mass set to 25 u, melted the middle of the stack at 5000 K, held it at 3200 K for 4.5 ps, cooled it to 1400 K in 9 ps and then to 100 K, and relaxed it. r²SCAN at 500 eV (PAW, Γ point, dipole correction) then relaxed it for up to 12 steps, towards 0.12 eV/Å. Atoms tagged 0 stayed where the potentials put them, and those tagged 2 moved as one body. The undoped stacks' and crystalline oxides' values were calculated beforehand in the DFT code, with the same PAW files. A threshold shift is the vacuum step of a blank, which is the same stack with a layer of HfO₂, less this stack's. The blank's layer has as many cations as this one. What HSE06 adds to the blank is taken from a blank with eight. No cell was tested for whether bonds still join the silica to the hafnia.", "check_against_measurements": "At this dose the method failed its check. With La, Al and Y, mean shifts from the blank were 0.165 V off, where predicting no shift gives 0.166, though the three came out in the measured order. From the stack with no layer, which wasn't the check's zero, they were 0.05 V off. The measured values were interpolated or scaled from other doses, and the other elements and quantities are unchecked at this one. Measured with Ta alone, in other stacks: about +0.1 V from a cap of unknown dose (Sato et al., VLSI Symposium 2008). Measured with Y alone, in other stacks: −0.14 V for 0.1 nm of its oxide, and −0.22 V for 0.7 nm (Zheng et al., IEEE Transactions on Electron Devices, 2022).", "limits": "There is no silicon channel, gate metal or fixed charge, and the layer was put at the interface by hand. The potentials have no explicit long-range electrostatics. PET-MAD's energies favour large dipoles more than r²SCAN's do, so it probably exaggerates differences between layers. The slab's free faces can set its gap. The melt's height is fixed by an assumed volume for each oxide, which the added thickness mostly repeats.", "note": "This is one small glass. Its step scatters from glass to glass by 0.6 to 1.2 V, depending on the layer, so only the mean of many is a prediction. A state's shares are as the DFT code divides it among the atoms, and another division would give other shares.", "zero_of_the_shifts": "The blank only adds HfO₂ to HfO₂, which should shift nothing, yet its vacuum step lies 0.21 ± 0.05 V from that of the stack with no layer, for an unknown cause. So the zero of these shifts is unsure by about that much, and those from the blank were mostly more negative than the measured ones. This layer's mean shift is negative from the blank and positive from the stack with no layer, so the calculation doesn't show which way it moves a threshold.", "threshold_shift_of_all_cells_V": {"mean": -0.13, "standard_error": 0.082, "cells": 127, "mean_from_the_stack_with_no_layer": 0.084}, "r2SCAN": {"vacuum_step_hafnia_less_silica_eV": -1.598, "slab_gap_eV": 4.021, "highest_filled_state_shares": {"O": 0.95, "Si": 0.0, "Hf": 0.04, "Y": 0.01, "Ta": 0.0}, "lowest_empty_state_shares": {"O": 0.36, "Si": 0.0, "Hf": 0.14, "Y": 0.02, "Ta": 0.47}, "threshold_shift_V": 0.224, "largest_force_left_eV_per_angstrom": 0.059, "dopants": {"Ta": {"effective_coordination_number": 4.89, "oxygen_bond_angstrom": 1.94, "share_of_its_oxygens_on_Si": 0.18, "share_of_its_oxygens_on_Hf": 0.73}, "Y": {"effective_coordination_number": 5.51, "oxygen_bond_angstrom": 2.277, "share_of_its_oxygens_on_Si": 0.17, "share_of_its_oxygens_on_Hf": 0.75}}, "Si_O_Si_bridges": 45, "oxygens_on_one_Si": 6, "O_O_bonds": 0}, "structure_from_the_learned_potentials": {"cell_angstrom": [10.5, 10.5, 28.0], "elements": "O O O O Si O Si O O O O O Si O O Si Si Si O Si Si O O O Si O Si O O Si O O O Si O O O O O Si Si O O Si O O O O O Si Si O O O O O O Si Si O Si O O O Si Si O O Si O O Si O Hf Hf O O O O O O O O O O O O Hf O O Hf Hf O O O Hf Hf O O Hf O Hf Hf O Hf Hf Hf Hf O O Hf O Hf O O O O O O O O O O Hf O O O O Hf Hf Hf Hf O O O O Hf O Hf O O Hf O O O O Y O O Y Ta Ta O O O O", "tags": "010011110010000101000110111100010010000011101100100010111111000110101101212112222211122112221222111211121121112222121111211121222112122222212111111111111111", "positions_angstrom": [[7.958, 3.794, 7.688], [6.154, 8.535, 10.043], [5.118, 6.359, 5.388], [9.864, 5.05, 6.137], [2.938, 9.695, 9.614], [0.892, 2.801, 9.89], [3.564, 4.072, 10.962], [7.337, 9.306, 12.153], [9.252, 0.925, 7.84], [0.346, 1.408, 5.707], [1.958, 7.498, 12.578], [6.62, 9.999, 7.702], [1.799, 3.466, 8.651], [5.679, 4.941, 7.477], [5.818, 0.955, 5.529], [0.391, 7.697, 12.148], [1.825, 1.175, 6.384], [7.056, 7.968, 11.222], [1.164, 7.209, 6.595], [4.845, 2.131, 6.08], [5.746, 4.946, 5.844], [6.51, 3.479, 9.78], [6.685, 1.651, 11.884], [1.703, 10.051, 6.39], [1.01, 1.285, 10.501], [6.343, 6.944, 12.228], [5.408, 5.654, 12.326], [6.308, 4.276, 12.355], [5.318, 7.782, 7.718], [0.31, 5.913, 7.169], [3.46, 8.271, 6.043], [2.555, 4.084, 12.269], [8.858, 8.914, 8.869], [5.643, 9.071, 8.651], [3.253, 8.802, 10.908], [2.117, 8.838, 8.468], [7.311, 4.863, 5.38], [4.976, 3.59, 5.328], [1.847, 2.175, 7.672], [2.095, 8.552, 6.87], [9.451, 7.523, 9.49], [0.636, 0.543, 14.772], [8.212, 0.498, 10.34], [9.296, 1.217, 6.21], [7.359, 2.585, 17.364], [3.1, 3.987, 9.424], [4.357, 10.012, 8.969], [9.771, 6.56, 8.194], [8.25, 7.112, 10.52], [6.4, 3.652, 8.161], [5.002, 7.804, 6.118], [8.697, 2.614, 5.634], [0.219, 7.677, 10.51], [8.28, 0.032, 5.661], [0.136, 0.135, 9.778], [8.628, 0.586, 13.257], [4.43, 5.453, 11.032], [9.174, 10.487, 9.149], [7.789, 0.448, 11.915], [2.311, 10.114, 13.067], [6.719, 10.214, 6.065], [3.318, 1.574, 5.806], [5.481, 2.404, 7.59], [0.63, 1.266, 12.082], [0.746, 0.076, 13.217], [8.514, 4.124, 6.192], [2.464, 0.657, 10.138], [6.064, 8.851, 5.44], [6.081, 3.015, 11.296], [10.442, 9.18, 12.758], [1.253, 4.799, 7.902], [3.0, 8.758, 12.498], [6.314, 2.4, 20.848], [0.986, 0.885, 16.719], [7.778, 2.398, 22.241], [2.188, 2.522, 16.772], [9.873, 5.493, 16.743], [1.06, 5.901, 20.852], [1.061, 9.405, 20.848], [1.063, 2.404, 20.858], [9.036, 9.414, 20.651], [3.824, 7.654, 22.607], [8.104, 10.093, 16.765], [4.812, 2.09, 17.019], [10.088, 6.506, 12.853], [6.631, 4.146, 22.67], [3.788, 9.415, 20.652], [4.629, 9.244, 15.27], [2.92, 9.176, 16.539], [3.823, 4.152, 22.618], [5.2, 7.649, 21.142], [7.783, 5.898, 22.24], [7.225, 5.576, 17.613], [1.386, 7.653, 22.66], [9.039, 2.402, 20.659], [5.194, 0.651, 21.14], [6.314, 0.744, 17.344], [4.946, 0.695, 19.063], [5.957, 0.19, 15.261], [10.445, 0.654, 21.143], [7.853, 7.941, 18.435], [3.47, 5.854, 18.6], [3.726, 9.467, 18.565], [6.636, 7.649, 22.666], [1.332, 7.937, 17.193], [6.166, 7.331, 17.36], [7.783, 9.402, 22.237], [3.488, 2.332, 18.499], [9.925, 4.162, 18.937], [2.564, 7.823, 18.814], [2.533, 5.901, 22.237], [6.31, 9.4, 20.852], [2.531, 2.402, 22.246], [9.07, 4.153, 22.614], [1.865, 5.966, 17.342], [1.379, 0.651, 22.67], [8.759, 7.602, 15.239], [4.365, 5.86, 13.575], [10.269, 7.67, 18.851], [4.639, 5.994, 16.94], [9.07, 0.65, 22.616], [7.718, 0.515, 18.936], [2.285, 4.036, 18.786], [8.97, 6.048, 18.458], [6.628, 0.651, 22.666], [6.068, 7.929, 15.424], [3.821, 0.654, 22.614], [1.382, 4.155, 22.672], [10.448, 7.654, 21.138], [8.916, 2.268, 18.566], [10.163, 6.38, 14.852], [10.447, 4.15, 21.146], [1.098, 7.544, 15.277], [9.038, 5.904, 20.654], [9.075, 7.655, 22.608], [3.79, 5.899, 20.654], [2.532, 9.406, 22.236], [3.788, 2.406, 20.66], [5.195, 4.147, 21.146], [1.351, 4.71, 15.044], [6.312, 5.897, 20.855], [0.971, 4.135, 17.195], [10.195, 0.669, 18.979], [5.363, 9.354, 17.379], [10.172, 2.386, 16.972], [4.482, 2.778, 11.25], [5.72, 4.037, 16.774], [0.05, 9.54, 17.16], [2.408, 0.535, 18.345], [7.901, 9.442, 14.619], [8.989, 9.552, 18.398], [2.979, 4.627, 14.054], [5.02, 7.502, 19.05], [4.107, 3.622, 14.974], [4.302, 8.652, 13.41], [4.839, 4.114, 18.885]]}, "structure_after_r2SCAN": {"cell_angstrom": [10.5, 10.5, 28.0], "elements": "O O O O Si O Si O O O O O Si O O Si Si Si O Si Si O O O Si O Si O O Si O O O Si O O O O O Si Si O O Si O O O O O Si Si O O O O O O Si Si O Si O O O Si Si O O Si O O Si O Hf Hf O O O O O O O O O O O O Hf O O Hf Hf O O O Hf Hf O O Hf O Hf Hf O Hf Hf Hf Hf O O Hf O Hf O O O O O O O O O O Hf O O O O Hf Hf Hf Hf O O O O Hf O Hf O O Hf O O O O Y O O Y Ta Ta O O O O", "tags": "010011110010000101000110111100010010000011101100100010111111000110101101212112222211122112221222111211121121112222121111211121222112122222212111111111111111", "positions_angstrom": [[7.958, 3.794, 7.688], [6.129, 8.504, 10.038], [5.118, 6.359, 5.388], [9.864, 5.05, 6.137], [2.939, 9.681, 9.597], [0.929, 2.788, 9.91], [3.609, 4.054, 10.886], [7.383, 9.245, 12.079], [9.252, 0.925, 7.84], [0.346, 1.408, 5.707], [1.96, 7.338, 12.461], [6.62, 9.999, 7.702], [1.799, 3.466, 8.651], [5.679, 4.941, 7.477], [5.818, 0.955, 5.529], [0.393, 7.569, 12.063], [1.825, 1.175, 6.384], [7.061, 7.906, 11.171], [1.164, 7.209, 6.595], [4.845, 2.131, 6.08], [5.746, 4.946, 5.844], [6.533, 3.454, 9.773], [6.674, 1.587, 11.876], [1.703, 10.051, 6.39], [1.036, 1.262, 10.506], [6.398, 6.87, 12.194], [5.452, 5.59, 12.301], [6.356, 4.21, 12.335], [5.318, 7.782, 7.718], [0.31, 5.913, 7.169], [3.46, 8.271, 6.043], [2.548, 4.08, 12.136], [8.858, 8.914, 8.869], [5.643, 9.071, 8.651], [3.227, 8.699, 10.815], [2.117, 8.838, 8.468], [7.311, 4.863, 5.38], [4.976, 3.59, 5.328], [1.847, 2.175, 7.672], [2.095, 8.552, 6.87], [9.448, 7.517, 9.461], [0.608, 0.302, 14.716], [8.205, 0.506, 10.304], [9.296, 1.217, 6.21], [7.414, 2.323, 17.136], [3.143, 3.973, 9.354], [4.357, 10.012, 8.969], [9.771, 6.56, 8.194], [8.242, 7.059, 10.453], [6.4, 3.652, 8.161], [5.002, 7.804, 6.118], [8.697, 2.614, 5.634], [0.232, 7.662, 10.439], [8.28, 0.032, 5.661], [0.147, 0.133, 9.769], [8.685, 0.508, 13.182], [4.511, 5.409, 10.976], [9.186, 10.485, 9.139], [7.799, 0.405, 11.875], [2.306, 9.93, 13.008], [6.719, 10.214, 6.065], [3.318, 1.574, 5.806], [5.481, 2.404, 7.59], [0.673, 1.171, 12.087], [0.749, -0.078, 13.158], [8.514, 4.124, 6.192], [2.483, 0.634, 10.145], [6.064, 8.851, 5.44], [6.1, 2.959, 11.275], [10.419, 9.031, 12.714], [1.253, 4.799, 7.902], [2.993, 8.6, 12.392], [6.402, 2.114, 20.584], [1.0, 0.615, 16.654], [7.866, 2.112, 21.976], [2.232, 2.225, 16.598], [9.966, 5.256, 16.57], [1.148, 5.615, 20.587], [1.149, 9.119, 20.584], [1.151, 2.118, 20.593], [9.124, 9.128, 20.386], [3.912, 7.368, 22.343], [8.195, 9.846, 16.548], [4.878, 1.816, 16.748], [10.06, 6.348, 12.665], [6.719, 3.86, 22.406], [3.876, 9.129, 20.387], [4.727, 9.048, 15.046], [2.996, 8.852, 16.308], [3.911, 3.866, 22.353], [5.288, 7.363, 20.877], [7.871, 5.612, 21.975], [7.307, 5.303, 17.326], [1.474, 7.367, 22.396], [9.127, 2.116, 20.394], [5.282, 0.365, 20.876], [6.394, 0.488, 17.115], [5.036, 0.417, 18.801], [6.081, -0.034, 15.036], [10.533, 0.368, 20.878], [7.918, 7.667, 18.183], [3.578, 5.575, 18.333], [3.807, 9.156, 18.311], [6.724, 7.363, 22.402], [1.411, 7.614, 16.937], [6.259, 7.055, 17.054], [7.871, 9.116, 21.972], [3.571, 2.059, 18.247], [10.006, 3.888, 18.707], [2.634, 7.518, 18.574], [2.621, 5.615, 21.972], [6.398, 9.114, 20.587], [2.619, 2.116, 21.981], [9.158, 3.867, 22.35], [2.031, 5.666, 17.022], [1.467, 0.365, 22.405], [8.784, 7.32, 15.132], [4.409, 5.739, 13.544], [10.342, 7.362, 18.628], [4.743, 5.721, 16.662], [9.158, 0.364, 22.351], [7.815, 0.247, 18.713], [2.384, 3.782, 18.56], [9.021, 5.778, 18.235], [6.716, 0.365, 22.402], [6.146, 7.714, 15.146], [3.909, 0.368, 22.349], [1.47, 3.869, 22.408], [10.536, 7.368, 20.874], [8.973, 2.018, 18.315], [10.143, 6.072, 14.647], [10.535, 3.864, 20.882], [1.103, 7.217, 15.03], [9.126, 5.618, 20.39], [9.163, 7.369, 22.343], [3.878, 5.613, 20.39], [2.62, 9.12, 21.971], [3.876, 2.12, 20.395], [5.283, 3.861, 20.881], [1.274, 4.396, 14.847], [6.4, 5.611, 20.591], [1.04, 3.866, 16.982], [10.301, 0.423, 18.674], [5.448, 9.09, 17.124], [10.211, 2.158, 16.748], [4.499, 2.748, 11.207], [5.804, 3.758, 16.502], [0.123, 9.208, 16.963], [2.502, 0.238, 18.152], [8.039, 9.215, 14.434], [9.059, 9.254, 18.165], [2.956, 4.524, 13.938], [5.116, 7.225, 18.771], [4.042, 3.388, 14.723], [4.347, 8.472, 13.204], [4.941, 3.831, 18.614]]}, "run_times": ["melt and quench of 2 cells with the learned potential PET-MAD, 64 runs (156 atoms): 2,221 to 5,518 s each on 4 vCPUs (AMD EPYC, Intel Xeon).", "r²SCAN relaxation, 127 runs (156 atoms): 96 to 543 s each on 16 vCPUs (AMD EPYC, Intel Xeon).", "HSE06 single point, 4 runs (156 atoms): 345 to 803 s each on 16 vCPUs (AMD EPYC, Intel Xeon)."]}